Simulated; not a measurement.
{"formula": "LiTlThTe3", "space_group": "Cmcm", "property": "Bader charges", "method": {"name": "r²SCAN+rVV10, with Bader's analysis of the density", "program": "our DFT code", "known_error": "In our tests on over 100 crystals, our DFT code's and VASP's mean charges of an element differed by 0.01 e in the median, and by about 0.3 e at most, in perchlorates, where our DFT code's match a calculation with all the electrons."}, "notes": ["Sites are numbered by element in the order of the structure's list, and are given only where an element's atoms differ by 0.05 e or more.", "A Bader charge is not an oxidation state: in a salt it's usually smaller, and in an alloy it also counts how the atoms share the space.", "Our own script averages the atoms' charges, and gives any maximum of the density on a bond between two like atoms of a non-metal or metalloid to those atoms.", "The values leave out spin–orbit coupling.", "The remaining notes are on the crystal's structure and ground state.", "The gap in r²SCAN+rVV10 is typically 20 to 30% too narrow, by our tests."], "structure": {"cell": {"a": 4.54, "b": 14.822, "c": 11.82}, "sites": [["Li", "4c", 0, 0.4643, 0.25], ["Tl", "4c", 0, 0.7477, 0.25], ["Th", "4a", 0, 0, 0], ["Te", "4c", 0, 0.0715, 0.25], ["Te", "8f", 0, 0.3617, 0.0571]], "relaxed_in": "r²SCAN+rVV10", "starting_structure": "a calculated one from the Open Quantum Materials Database"}, "values": {"mean_charges_e": {"Li": 0.87, "Tl": 0.55, "Th": 2.03, "Te": -1.15}, "charges_of_unlike_sites_e": {"Te1": -1.21, "Te2": -1.12}, "mean_basin_volumes_Å3": {"Li": 3.8, "Tl": 32.4, "Th": 24.0, "Te": 46.2}}, "ground_state": {"method": "r²SCAN+rVV10", "program": "our DFT code", "energy_above_hull_meV_per_atom": 15, "magnetic_order": "none"}, "run_times": {"this_property": ["Our DFT code, r²SCAN+rVV10 single point with Bader charges (12 atoms, 96 k-points): 46 s on 4 vCPUs (Intel Xeon)."]}}